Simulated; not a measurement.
{"formula": "Bi14O16(SO2)(SO4)4", "space_group": "C2", "property": "band gap", "method": {"name": "HSE06, without phonons or spin–orbit coupling, but for the values that name the coupling", "program": "dft", "known_error": "In our tests on 56 compounds of Tl, Pb or Bi, HSE06 without spin–orbit coupling missed the measured gap by 0.5 eV on average, and was usually too wide."}, "notes": ["HSE06's band edges were sought on its k-mesh, at points where the ground state's bands lie at or near their edges, and where its own levels pointed to a narrower gap. So a place that symmetry doesn't fix is usually taken from those bands, and is only rough.", "The change that spin–orbit coupling makes to the gap is from HSE06 made self-consistent with it.", "HSE06's band edges weren't searched for again with the coupling, so its gap with that may really be narrower.", "In our tests on 16 gaps under 4 eV, HSE06 with the coupling was 0.2 eV narrower than measured on average, and it can be 1 eV narrower in an ionic crystal.", "Coordinates of k are in the reciprocal axes of the conventional cell."], "caution": "The crystal's structure or ground state is in some doubt; see the notes after the results.", "values": {"band_gap_eV": 2.09, "gap_type": "indirect", "valence_top_at": "near k = (0, 0.44, 0)", "conduction_bottom_at": "zone-boundary point k = (0, 0, 0.5)", "least_direct_gap_eV": 2.2, "least_direct_gap_at": "zone-boundary point k = (0, 0, 0.5)", "band_gap_with_spin_orbit_eV": 1.63, "least_direct_gap_with_spin_orbit_eV": 1.74}, "structure": {"cell": {"a": 21.982, "b": 5.696, "c": 14.94, "beta": 119.12}, "sites": [["Bi", "4c", 0.0084, 0, 0.2019], ["Bi", "4c", 0.0377, 0.5003, 0.3887], ["Bi", "4c", 0.1345, -0.0134, 0.0758], ["Bi", "4c", 0.1459, 0.4237, 0.2573], ["Bi", "4c", 0.1828, 0.9006, 0.4671], ["Bi", "4c", 0.2103, 0.4639, 0.6511], ["Bi", "4c", 0.239, 0.0021, 0.8634], ["S", "2a", 0, 0.7089, 0], ["S", "4c", 0.0922, 0.0084, 0.6221], ["S", "4c", 0.14, 0.51, 0.8852], ["O", "4c", 0.0642, 0.5459, 0.8237], ["O", "4c", 0.0607, 1.079, 0.685], ["O", "4c", 0.065, 0.5538, 0.0659], ["O", "4c", 0.0698, 0.2639, 0.3119], ["O", "4c", 0.0704, 0.7664, 0.3171], ["O", "4c", 0.0719, 0.772, 0.5802], ["O", "4c", 0.0798, 0.1845, 0.5423], ["O", "4c", 0.0972, 0.0662, 0.1805], ["O", "4c", 0.1475, 0.5447, 0.4857], ["O", "4c", 0.1703, 0.6885, 0.971], ["O", "4c", 0.1566, 0.2745, 0.9345], ["O", "4c", 0.1752, 0.5415, 0.8237], ["O", "4c", 0.1718, 0.0075, 0.6895], ["O", "4c", 0.2093, 0.7534, 0.1821], ["O", "4c", 0.2026, 0.2628, 0.1725], ["O", "4c", 0.2298, 0.2216, 0.3831], ["O", "4c", 0.2332, 0.7292, 0.395]], "relaxed_in": "r²SCAN", "starting_structure": "a calculated one from the Open Quantum Materials Database"}, "ground_state": {"method": "r²SCAN", "program": "dft", "energy_above_hull_meV_per_atom": 31, "band_gap_eV": 1.52, "band_gap_with_spin_orbit_eV": 1.11, "magnetic_order": "none"}, "notes_on_the_results": {"notes": ["The remaining notes are on the crystal's structure and ground state.", "The crystal's relaxation moved far from the starting structure.", "The ground state's band edges weren't searched for again with spin–orbit coupling, so its gap with that may be too wide."]}, "run_times": {"this_property": ["HSE06 single point with band energies, 2 runs (53 atoms): 95 s (9 k-points, bands at 2 k-points) and 3.5 min (16 k-points, bands at 6 k-points) on 32 vCPUs (AMD EPYC).", "HSE06+SOC single point with band energies (53 atoms, 9 k-points, bands at 2 k-points): 8.5 min on 32 vCPUs (AMD EPYC).", "Together these used 7.3 vCPU-hours."]}}